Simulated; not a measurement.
{"formula": "Sc2HfB6", "space_group": "P6/mmm", "property": "orbital make-up of the electronic states", "method": {"name": "r²SCAN, with Löwdin's projections of the states", "program": "our DFT code", "known_error": "In our tests on 61 crystals, our DFT code and VASP agreed within 0.05 eV on a centre and 1 point on a share nine times in ten, but another choice of orbitals often changes a share by 10 to 60% of itself, and typically moves a centre by 0.1 eV, or by 0.3 for an early metal's d and 0.7 for a metal's p."}, "notes": ["Our DFT code projects the states on free atoms' orbitals, made orthogonal by Löwdin's method, and our own script averages over energy, so counts and shares are approximate.", "A shell's centre is the mean energy of the middle 80% of its filled states, over all its element's atoms, and its marks are the means around their 10% and 90% points. Its count includes its share of the bonds, so a formally empty shell has one too.", "Energies are from the Fermi level, and states are counted down to −17 eV. A shell may have gaps between its marks, so its centre is a mean and needn't be a level. Weight in a distant band can pull a mark far out, and the centre too.", "Densities of states are of both spins, and are converged to about 5%, except beside narrow peaks and in dips. Those at the Fermi level are averaged over about 0.1 eV, so beside a steep edge they take in its tail.", "The rest of the states lies in shells that aren't named, such as most elements' outer s, or in no orbital, as between the atoms. Most metals' empty p shells aren't projected on, so their neighbours' counts and shares take in part of that weight.", "The d shell of Sc is wide enough to take in part of the neighbours' states, so its weight in the filled states and at the Fermi level can be too high.", "These states are calculated without spin–orbit coupling, which would split Hf 5d."], "structure": {"cell": {"a": 5.44, "c": 3.502}, "sites": [["Sc", "2c", "1/3", "2/3", 0], ["Hf", "1a", 0, 0, 0], ["B", "6k", 0.3326, 0, 0.5]], "relaxed_in": "r²SCAN", "starting_structure": "a calculated one from the Alexandria database"}, "values": {"filled_shells": {"Sc 3d": {"electrons_per_atom": 1.8, "centre_eV": -2.68, "lower_mark_eV": -8.1, "upper_mark_eV": -0.4}, "Hf 5d": {"electrons_per_atom": 2.9, "centre_eV": -3.29, "lower_mark_eV": -9.0, "upper_mark_eV": -0.6}, "B 2p": {"electrons_per_atom": 2.5, "centre_eV": -3.9, "lower_mark_eV": -8.5, "upper_mark_eV": -1.5}}, "states_at_the_fermi_level_per_eV_per_atom": 0.24, "mean_states_per_eV_per_atom_in_ranges_from_the_fermi_level": {"−1.5 to 0 eV": 0.27, "−0.3 to 0 eV": 0.23, "0 to 0.3 eV": 0.23, "0 to 1.5 eV": 0.14}, "shares_at_the_fermi_level_percent": {"Sc 3d": 47, "B 2p": 26, "Hf 5d": 23, "the rest": 4}, "states_at_the_fermi_level_per_eV_per_atom_of_its_element": {"Sc 3d": 0.51, "Hf 5d": 0.49, "B 2p": 0.094}}, "ground_state": {"method": "r²SCAN", "program": "our DFT code", "energy_above_hull_meV_per_atom": 0, "magnetic_order": "none"}, "notes_on_the_results": {"notes": ["Within 1.5 eV of the Fermi level the density of states, per eV and atom and averaged over about 0.1 eV, is highest (0.31) at −0.90 eV. Within 1.5 eV of the Fermi level it is lowest (0.060) at +1.30 eV."]}, "run_times": {"this_property": ["Our DFT code, r²SCAN single point with density of states (9 atoms, 640 k-points, 3,724-point k-mesh for the density of states): 24 s on 4 vCPUs (AMD EPYC)."]}}